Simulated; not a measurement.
{"formula": "MgMnRhPt", "space_group": "F-43m", "property": "magnetic ground state among collinear orders", "method": {"name": "r²SCAN", "program": "dft", "known_error": "On metals of V to Ni other than oxides and halides in our tests, it told rightly whether a magnet has a net moment or is an antiferromagnet in 82 of 96, made strong magnets' net moments 14% too large on average, and gave moments to 13 of 22 that have no magnetic order. Its competing phases and elements may have used any of our builds. Put on one zero, their energies agreed within 0.13 meV per atom in nine of ten, but about one magnetic run in fifty ended in another state."}, "notes": ["The moments are spins alone, and a site's is that within a sphere whose radius is about 0.4 of its atom's shortest bond.", "The values with spin–orbit coupling rest on a further run, with no atom moved and the spins started along c. All the others leave it out.", "Moments that are too large can reverse the polarisation's sign, as they do in iron.", "In our tests r²SCAN made most magnetic metals' net moments too large, a few by over half. A weak moment can be several times too large, and even a large one may not be real."], "caution": "Some of these results are doubtful; see the notes after them.", "values": {"magnetic_order": "ferromagnetic", "kind_of_order_is_decided_in_this_method": false, "net_moment_μB_per_formula_unit": 4.6, "magnetisation_T": 0.91, "site_moments_μB": {"Mn": 3.98, "Rh": 0.44, "Pt": 0.26}, "spin_polarisation_at_fermi_level_percent": -4, "with_spin_orbit": {"sizes_of_spin_moments_μB": {"Mn": 3.96, "Rh": 0.44, "Pt": 0.26}, "net_spin_moment_μB_per_formula_unit": 4.58}, "without_it_on_the_same_k_points": {"sizes_of_spin_moments_μB": {"Mn": 3.98, "Rh": 0.44, "Pt": 0.26}, "net_spin_moment_μB_per_formula_unit": 4.61}, "list_of_orders": [{"order": "parallel spins", "energy_meV_per_magnetic_atom": 0}, {"order": "spins opposed in half of the Mn–Mn pairs at 4.36 Å and all at 6.17 Å", "energy_meV_per_magnetic_atom": 5.6}, {"order": "spins opposed in 1/3 of the Mn–Mn pairs at 4.36 Å and 1/3 at 6.17 Å", "energy_meV_per_magnetic_atom": 24}, {"order": "spins opposed in 2/3 of the Mn–Mn pairs at 4.36 Å and 1/3 at 6.17 Å", "energy_meV_per_magnetic_atom": 52}]}, "structure": {"cell": {"a": 6.171}, "sites": [["Mg", "4a", 0, 0, 0], ["Mn", "4b", 0.5, 0.5, 0.5], ["Rh", "4c", 0.25, 0.25, 0.25], ["Pt", "4d", 0.75, 0.75, 0.75]], "relaxed_in": "r²SCAN", "starting_structure": "a calculated one from the Alexandria database"}, "ground_state": {"method": "r²SCAN", "program": "dft", "energy_above_hull_meV_per_atom": 15}, "notes_on_the_results": {"notes": ["By their coarse meshes of k-points, the list's energies can be several meV off.", "The polarisation is averaged over about 0.1 eV, and is negative since it favours the minority spin.", "The magnetic order is undecided, since the lowest states are too close to rank with confidence. One of them has opposed spins and no net moment, and the values are for another.", "This is the lowest state found from six collinear starts. The list's distances and energies, per Mn, are from rougher runs with fewer k-points, on the structure relaxed from parallel spins. With the two compared states relaxed and with the full k-points, the best other state lies 0.9 meV per Mn higher. The list leaves out further states, from +63 up."]}}